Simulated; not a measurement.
{"formula": "CuPd5Se8", "space_group": "F-43m", "property": "optical response and colour of a metal", "method": {"name": "r²SCAN", "program": "dft", "known_error": "In our tests on 21 metals, its reflectance near 633 nm missed the measured one by 4 percentage points in the median, but by 19 to 28 in copper, TiN and AuAl₂, and in an earlier test by 38 in VN."}, "notes": ["The spectrum is that of independent particles, without local fields or spin–orbit coupling. The free electrons' damping isn't calculated, but taken as 0.1 eV. The transitions between bands are smeared by 0.1 eV, and their lifetimes, which would smooth peaks and dips, are left out.", "A reflectance is a flat surface's at normal incidence, and the colour is that of its mirror reflection in daylight. They and ε are means over polarisations. The film is free-standing and has that mean ε, and the sunlight is AM1.5G. The sphere is far smaller than the wavelength, and a value for a range is a mean over photon energy.", "The lowest plasmon is taken as the first energy at which ε₁ rises through zero with an ε₂ under 2, or under 5 if that zero is sharp. The strongest peak of energy loss can lie far higher. Over 8 eV ε₁ often grazes zero, so the plasmon can be many eV wide, and another zero could have counted. Its energy hasn't been tested against measurement."], "structure": {"cell": {"a": 10.505}, "sites": [["Cu", "4a", 0, 0, 0], ["Pd", "4c", 0.25, 0.25, 0.25], ["Pd", "16e", 0.6249, 0.6249, 0.6249], ["Se", "16e", 0.3855, 0.3855, 0.3855], ["Se", "16e", 0.8673, 0.8673, 0.8673]], "relaxed_in": "r²SCAN", "starting_structure": "a calculated one from the Alexandria database"}, "values": {"unscreened_plasma_energy_of_free_electrons_eV": 2.47, "lowest_plasmon_eV": 18.71, "interband_onset_eV": null, "reflectance_percent": {"450 nm": 55, "550 nm": 59, "633 nm": 58, "650 nm": 59}, "permittivity_at_633_nm": {"ε1": -4.1, "ε2": 20}, "interband_ε2": {"0.5 eV": 28, "0.75 eV": 33, "1 eV": 31, "1.25 eV": 30, "1.5 eV": 30, "2 eV": 19, "3 eV": 9.0, "5 eV": 4.4}, "plasmonic_quality_−ε1/ε2_at_633_nm": 0.21, "colour_CIELAB": {"L*": 80, "a*": 0, "b*": 1, "C*": 1}, "sunlight_absorbed_by_an_opaque_piece_percent": 43, "daylight_through_a_10_nm_film_percent": 25, "absorption_of_a_small_sphere_in_water_um2_per_um3": {"400 to 700 nm": 20, "700 to 1350 nm": 4.5}, "mean_interband_ε2_from_800_to_2500_nm": 31}, "ground_state": {"method": "r²SCAN", "program": "dft", "energy_above_hull_meV_per_atom": 21, "magnetic_order": "none"}, "notes_on_the_results": {"notes": ["The mean ε₁ first rises through zero at 0.48 eV, but with an ε₂ of 35 that is too damped to count as a plasmon. The lowest zero that is sharp, or has little loss, is the plasmon at 18.71 eV.", "Up to 8 eV, the mean ε₂ of the transitions between bands has local peaks of 38 at 0.9 eV, 5.0 at 4.6 eV and 5.0 at 6.6 eV. It is already over 1 at 0.3 eV, the lowest energy that is looked at, so no onset is given. A clear window, in which it stays under 1 just above the plasmon, is looked for only where the plasmon lies under 5 eV.", "Between 0.5 and 5 eV, a small sphere of it in water absorbs with its most prominent peak at 3.76 eV, where its cross-section for each volume is 78 μm² per μm³ and ε is −1.7 + 4.3i. The sphere's plasmon needs ε₁ near −3.5 and a small ε₂."]}, "run_times": {"this_property": ["r²SCAN single point with independent-particle optics (14 atoms, 6×6×6 k-mesh, 228 bands, k·p interpolation between the k-points): 2.2 min on 4 vCPUs (AMD EPYC)."]}}